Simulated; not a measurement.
{"formula": "AgAuO2", "space_group": "P2_1/c", "property": "point defect", "of": {"defect": "F on O's site"}, "method": {"name": "r²SCAN supercell at one k-point, searched from several starting structures in PBEsol, corrected for its size, and set against HSE06's band edges", "program": "VASP 6.6.1, with our DFT code for the band edges and the permittivity, and pydefect 0.10.1 for the correction"}, "notes": ["Charges from +1 to −1 were calculated, in a supercell of 64 atoms whose images lie 10.3 Å apart. There, at one mean-value k-point, away from Γ, VASP relaxed twelve defect structures with PBEsol, and then, with r²SCAN, the best at each charge that the defect held. A relaxation stops, often at its first step in the second functional, once it is predicted to gain under 4 meV more in the first or 8 meV in the second, and that gain is counted. One that runs out of steps may have up to 50 meV left. The size correction (after Kumagai and Oba) uses a static permittivity of 8.6 to 17.8 by axis.", "The remaining notes are on the crystal's structure and ground state.", "r²SCAN puts Cu's and Ag's filled d levels too high, so such a compound's gap is typically 0.8 to 1.5 eV too narrow, and can close."], "caution": "Some of these results are doubtful; see the notes after them.", "structure": {"cell": {"a": 5.663, "b": 3.852, "c": 5.478, "beta": 104.6}, "sites": [["Ag", "2a", 0, 0, 0], ["Au", "2d", 0.5, 0, 0.5], ["O", "4e", 0.3021, 0.2062, 0.7202]], "relaxed_in": "r²SCAN", "starting_structure": "a calculated one from the Materials Project"}, "values": {"host_band_gap_eV": 1.81, "stable_charges": [1, 0, -1], "transition_levels": [{"charges": "+1/0", "above_valence_band_eV": 1.13, "below_conduction_band_eV": 0.68}, {"charges": "0/-1", "above_valence_band_eV": 1.27, "below_conduction_band_eV": 0.54}], "formation_energy_with_fermi_level_at_valence_band_top_eV": {"+1": 0.5, "0": 1.63, "-1": 2.9}, "formation_energy_with_fermi_level_in_mid_gap_eV": 1.41, "growth_for_these_energies": {"chemical_potentials_from_elements_at_0_K_eV": {"F": -2.31, "O": -0.37}, "in_equilibrium_with": ["solid AgAu (structure by analogy)", "solid Ag₂Au₃ from OQMD", "solid Ag₂F from the Materials Project"]}, "unpaired_electrons": {"+1": 0, "0": 1, "-1": 0}, "capture_of_a_carrier": {"charge_before": 0, "captures": "hole", "zero_phonon_line_eV": 1.13, "relaxation_energy_eV": 0.58, "mean_phonon_energy_meV": 15, "huang_rhys_factor": 37.9, "classical_barrier_to_nonradiative_capture_eV": 0.13, "emission_peak_if_radiative_eV": 0.55, "emission_width_at_300_K_eV": 0.41}}, "ground_state": {"method": "r²SCAN", "program": "our DFT code", "energy_above_hull_meV_per_atom": 0, "magnetic_order": "none"}, "notes_on_the_results": {"notes": ["Aligned by the mean electrostatic potential, HSE06's valence-band top lies 0.76 eV below r²SCAN's, and its conduction-band bottom 0.30 eV above r²SCAN's, whose gap is 0.76 eV with the supercell's settings. These values leave out spin–orbit coupling, which widens the ground state's gap by 0.03 eV. Unless it is said below, a deep level stays put while those edges move, so its depth changes by that edge's shift.", "At a charge of +1, it has 2 Au at 2.09 Å and 1 Ag at 2.53 Å, where O had 2 Au at 2.01 Å and 1 Ag at 2.15 Å, and one Ag atom has moved 0.8 Å off its site. At a charge of 0, with one unpaired electron and 64% of the atoms' spin on one Au and one O, it has 1 Au at 2.04 Å and 1 Ag at 2.37 Å, where O had 2 Au at 2.01 Å and 1 Ag at 2.15 Å (of which 1 Au is now 2.66 Å away), and lies 0.7 Å off the site. At a charge of −1, it has 1 Au at 2.06 Å and 3 Ag at 2.40 to 2.58 Å, where O had 2 Au at 2.01 Å and 2 Ag at 2.15 to 2.69 Å (of which 1 Au is now 2.90 Å away), and lies 1.0 Å off the site.", "By these energies the crystal can't form from O₂ at 1000 K and 1 bar (−1.10 eV for O), so the growth that needs the least of that gas is taken, whether or not it is the best.", "At a charge of 0 the defect can capture a hole from the valence-band top, which frees 1.13 eV. The atoms then move, by 12.0 amu^½ Å in mass-weighted distance, and give 0.58 eV to phonons, so the emission peaks at 0.55 eV. By the forces that set off that motion, the phonons' mean energy is 15 meV, and so the Huang–Rhys factor is 38. That makes the band 0.22 eV wide at half its height in the cold, and 0.41 eV at 300 K. The two states' parabolas cross 0.13 eV up, which is the classical barrier to capture without light. Any error in HSE06's gap passes into these energies. Stiff modes rule the phonons' mean energy, so the Huang–Rhys factor is a lower bound. In our tests in GaN, this method's emission peaks were 0.15 to 0.9 eV too low.", "The charge 0 is stable by only 0.07 eV, which is within this method's error, so it may not be stable at all. Only the nearest neighbours are listed, so longer bonds may be left out.", "The remaining notes are on the crystal's structure and ground state.", "Only estimates put some other structures of this formula higher, so one may still be lower. They rest partly on a stored DFT result in VASP's r²SCAN, shifted by a fit to the scale of our DFT code's r²SCAN, and partly on a structure that a learned potential relaxed, and DFT didn't."], "on_the_method": {"known_error": "Twenty donors' levels were 0.15 eV from measured ones on average, but the seven deeper than 0.1 eV were 0.4 off and the worst 1.4; formation energies were 0.5 eV off for Schottky and Frenkel pairs, nearly all in halides, and a like calculation of neutral oxygen vacancies was 0.8 eV off."}}, "run_times": {"this_property": ["Our DFT code, r²SCAN single point (8 atoms, 90 k-points): 6 s on 4 vCPUs (AMD EPYC).", "Our DFT code, HSE06 single point with band energies (8 atoms, 147 k-points, bands at 3 k-points): 68 s on 16 vCPUs (AMD EPYC).", "Our DFT code, r²SCAN single point with band energies (8 atoms, 160 k-points, bands at 4 k-points): 8 s on 4 vCPUs (AMD EPYC).", "Our DFT code, r²SCAN DFPT Γ-point phonons, permittivity and Born charges with their ground state (8 atoms, 210 k-points, further k-points of its own for the field's response): 49 s on 16 vCPUs (AMD EPYC).", "pydefect, finite-size charge corrections, 16 runs: 2 to 3 s each on 4 vCPUs (AMD EPYC), summing to 40 s.", "Its runs, timed or not, include those on the perfect crystal, and any on an element, but not those behind its hull of competing phases."]}}